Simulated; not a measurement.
{"formula": "BaSeS", "space_group": "Cmcm", "property": "electronic permittivity and Born charges", "method": {"name": "HSE06 perturbation theory, with the ions held, on the structure from r²SCAN+rVV10", "program": "dft", "known_error": "In our tests of HSE06 on 19 crystals without moments, the electronic permittivity was typically 2% from the measured one, and at worst 35% too low."}, "notes": ["The indices and the reflectance, at normal incidence, hold well below the gap and above the vibrations, and the polarisability is by Clausius and Mossotti's relation. A single permittivity is a mean over directions, and the single index and the reflectance follow from the mean electronic permittivity. The principal indices are listed lowest first, and the birefringence is their spread.", "Tensors have x along a and y in the plane of a and b, and a Born tensor is that of the atom at its site's listed position, with a row for each direction of the field.", "The structure's stability wasn't tested in HSE06.", "The remaining notes are on the crystal's structure and ground state.", "The gap in r²SCAN+rVV10 is typically 20 to 30% too narrow, by our tests."], "caution": "Some of these results are doubtful; see the notes after them.", "structure": {"cell": {"a": 4.366, "b": 19.017, "c": 4.361}, "sites": [["Ba", "4c", 0, 0.1399, 0.25], ["Se", "4c", 0, 0.4325, 0.25], ["S", "4c", 0, 0.3127, 0.25]], "relaxed_in": "r²SCAN+rVV10", "starting_structure": "a calculated one from the Alexandria database"}, "values": {"electronic_permittivity": 5.03, "refractive_index": 2.24, "principal_refractive_indices": [2.083, 2.218, 2.412], "birefringence": 0.329, "reflectance_below_the_gap": 0.147, "electronic_polarisability_Å3_per_formula_unit": 12.4, "electronic_permittivity_tensor": [[4.34, 0, 0], [0, 5.82, 0], [0, 0, 4.92]], "born_charges_e": [{"site": "Ba", "mean": 2.8, "tensor": [[3.09, 0, 0], [0, 2.33, 0], [0, 0, 2.98]]}, {"site": "Se", "mean": -0.86, "tensor": [[-1.52, 0, 0], [0, 0.15, 0], [0, 0, -1.19]]}, {"site": "S", "mean": -1.94, "tensor": [[-1.57, 0, 0], [0, -2.48, 0], [0, 0, -1.78]]}]}, "ground_state": {"method": "r²SCAN+rVV10", "program": "dft", "energy_above_hull_meV_per_atom": 55, "magnetic_order": "none"}, "notes_on_the_results": {"notes": ["Those differ slightly, which adds to the error of any difference between the runs, and can by itself fail a check.", "The field's k-mesh was a little too coarse. So HSE06's response is corrected by two thirds of the change that r²SCAN shows from that mesh to a converged one, since HSE06's electronic permittivity changed by about that share in our tests. Uncorrected, the mean electronic permittivity is 4.93.", "Light that passes straight through the layers has indices of 2.083 and 2.218, which differ by 0.135.", "Where the gap without exact exchange is narrow or closed, as it is here, HSE06's electronic permittivity can be far off."]}, "run_times": {"this_property": ["HSE06 single point (6 atoms, 48 k-points): 9 s on 16 vCPUs (AMD EPYC).", "HSE06 DFPT permittivity and Born charges with their ground state (6 atoms, 48 k-points): 54 min on 16 vCPUs (Intel Xeon).", "r²SCAN DFPT permittivity and Born charges with their ground state (6 atoms, 48 k-points): 2.1 min on 4 vCPUs (Intel Xeon).", "r²SCAN DFPT permittivity and Born charges with their ground state (6 atoms, 128 k-points, further k-points of its own for the field's response): 59 s on 16 vCPUs (Intel Xeon).", "Together these used 15 vCPU-hours."]}}